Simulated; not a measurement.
{"formula": "CsScBr4", "space_group": "C2/c", "property": "electric field gradients and quadrupole couplings", "method": {"name": "r²SCAN+rVV10", "program": "dft", "known_error": "In our tests on 74 crystals, 83 quadrupole couplings of various elements lay typically 10% from the measured ones, and within 25% four times in five, though small ones can be far off."}, "notes": ["The gradients are for atoms at rest. Vzz is the tensor's principal value of largest size. A coupling is the size of eQVzz/h, for the isotope's tabulated quadrupole moment Q (Stone, IAEA, INDC(NDS)-0833, 2021). A site's number counts its element's sites in the structure's order.", "The remaining notes are on the crystal's structure and ground state.", "The gap of a halide in r²SCAN+rVV10 is typically 25 to 35% too narrow, by our tests."], "caution": "The crystal's structure or ground state is in some doubt; see the notes after the results.", "values": {"sites": {"Cs": {"Vzz_1e21_V_per_m2": -7.63, "asymmetry": 0.09, "isotope": "133Cs", "quadrupole_coupling_size_MHz": 0.633, "highest_NQR_line_MHz": 0.136}, "Sc": {"Vzz_1e21_V_per_m2": 1.18, "asymmetry": 0.26, "isotope": "45Sc", "quadrupole_coupling_size_MHz": 6.29, "highest_NQR_line_MHz": 1.34}, "Br1": {"Vzz_1e21_V_per_m2": 11.6, "asymmetry": 0.52, "Vzz_axis": "towards a neighbouring Sc", "isotope": "79Br", "quadrupole_coupling_size_MHz": 86.6, "highest_NQR_line_MHz": 45.2}, "Br2": {"Vzz_1e21_V_per_m2": -13.3, "asymmetry": 0.27, "Vzz_axis": "at 88° to its shortest bond (to Sc)", "isotope": "79Br", "quadrupole_coupling_size_MHz": 99.1, "highest_NQR_line_MHz": 50.2}}}, "structure": {"cell": {"a": 10.13, "b": 14.599, "c": 6.708, "beta": 118.76}, "sites": [["Cs", "4e", 0, 0.1282, 0.25], ["Sc", "4e", 0, 0.5807, 0.25], ["Br", "8f", 0.1579, 0.2972, 0.6958], ["Br", "8f", 0.1769, 0.4471, 0.1962]], "relaxed_in": "r²SCAN+rVV10", "starting_structure": "a calculated one from the Alexandria database"}, "ground_state": {"method": "r²SCAN+rVV10", "program": "dft", "energy_above_hull_meV_per_atom": 73, "magnetic_order": "none"}, "notes_on_the_results": {"notes": ["By Löwdin's projections, Br1's p orbital along the axis of Vzz holds 1.73 electrons, and the two across it 1.84 each on average; Br2's p orbital along the axis of Vzz holds 1.88 electrons, and the two across it 1.78 each on average. These counts move charge from anions to cations, so they compare only between sites with like neighbours, and to about 0.03 electron. In our tests an imbalance of under 0.2 electron followed the gradient poorly.", "The remaining notes are on the crystal's structure and ground state.", "The crystal's relaxation moved far from the starting structure."]}, "run_times": {"this_property": ["r²SCAN+rVV10 single point with electric field gradients (12 atoms, 90 k-points): 13 s on 16 vCPUs (Intel Xeon).", "r²SCAN+rVV10 single point (12 atoms, 90 k-points): 19 s on 16 vCPUs (Intel Xeon).", "Together these used 8.5 vCPU-minutes."]}}